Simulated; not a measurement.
{"formula": "K5SbO5", "space_group": "C2", "property": "electric field gradients and quadrupole couplings", "method": {"name": "r²SCAN", "program": "dft", "known_error": "In our tests on 74 crystals, 83 quadrupole couplings of various elements lay typically 10% from the measured ones, and within 25% four times in five, though small ones can be far off."}, "notes": ["The gradients are for atoms at rest. Vzz is the tensor's principal value of largest size. A coupling is the size of eQVzz/h, for the isotope's tabulated quadrupole moment Q (Stone, IAEA, INDC(NDS)-0833, 2021). A site's number counts its element's sites in the structure's order.", "Spin–orbit coupling is left out, which can move the gradients at and beside Sb. In our tests it moved some heavy elements' by next to nothing, and Bi's in Bi₂Se₃ by over half.", "The remaining notes are on the crystal's structure and ground state.", "The gap in r²SCAN is typically 20 to 30% too narrow, by our tests."], "caution": "Some of these results are doubtful; see the notes after them.", "values": {"sites": {"K1": {"Vzz_1e21_V_per_m2": -10.0, "asymmetry": 0.84, "isotope": "39K", "quadrupole_coupling_size_MHz": 14.6, "highest_NQR_line_MHz": 8.11}, "K2": {"Vzz_1e21_V_per_m2": 5.1, "asymmetry": 0.84, "isotope": "39K", "quadrupole_coupling_size_MHz": 7.43, "highest_NQR_line_MHz": 4.12}, "K3": {"Vzz_1e21_V_per_m2": 3.67, "asymmetry": 0.26, "isotope": "39K", "quadrupole_coupling_size_MHz": 5.35, "highest_NQR_line_MHz": 2.71}, "Sb": {"Vzz_1e21_V_per_m2": 5.77, "asymmetry": 0.69, "Vzz_axis": "along b (towards a neighbouring O)", "isotope": "121Sb", "quadrupole_coupling_size_MHz": 75.7, "highest_NQR_line_MHz": 21.1}, "O1": {"Vzz_1e21_V_per_m2": 9.75, "asymmetry": 0.12, "isotope": "17O", "quadrupole_coupling_size_MHz": 6.04, "highest_NQR_line_MHz": 1.81}, "O2": {"Vzz_1e21_V_per_m2": 10.8, "asymmetry": 0.48, "isotope": "17O", "quadrupole_coupling_size_MHz": 6.67, "highest_NQR_line_MHz": 1.92}, "O3": {"Vzz_1e21_V_per_m2": 10.3, "asymmetry": 0.47, "isotope": "17O", "quadrupole_coupling_size_MHz": 6.37, "highest_NQR_line_MHz": 1.84}}}, "structure": {"cell": {"a": 11.565, "b": 5.496, "c": 7.061, "beta": 110.84}, "sites": [["K", "2a", 0, 0, 0], ["K", "4c", 0.1653, 0.4708, 0.3368], ["K", "4c", 0.1955, 0.4754, 0.8067], ["Sb", "2b", 0, 0.0107, 0.5], ["O", "2b", 0, 0.3608, 0.5], ["O", "4c", 0.1244, 0.9424, 0.3728], ["O", "4c", 0.1347, 0.9577, 0.773]], "relaxed_in": "r²SCAN", "starting_structure": "a calculated one from the Open Quantum Materials Database"}, "ground_state": {"method": "r²SCAN", "program": "dft", "energy_above_hull_meV_per_atom": 57, "magnetic_order": "none"}, "notes_on_the_results": {"notes": ["By Löwdin's projections, Sb's p orbital along the axis of Vzz holds 0.65 electrons, and the two across it 0.63 each on average. These counts move charge from anions to cations, so they compare only between sites with like neighbours, and to about 0.03 electron. In our tests an imbalance of under 0.2 electron followed the gradient poorly.", "Where the asymmetry is near 1, Vzz's sign and axis say little.", "The remaining notes are on the crystal's structure and ground state.", "The crystal lies 57 meV per atom above another structure of this formula, one built by analogy with a form of Na₅TaO₅, in space group C2/c."]}, "run_times": {"this_property": ["r²SCAN single point with electric field gradients (11 atoms, 240 k-points): 30 s on 4 vCPUs (Intel Xeon).", "r²SCAN single point (11 atoms, 240 k-points): 50 s on 4 vCPUs (Intel Xeon).", "Together these used 5.3 vCPU-minutes."]}}